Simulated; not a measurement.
{"material": "amorphous InGaZnO₄", "defect": "W in place of In", "method": "These results are calculated by density functional theory, in the hybrid HSE06 unless a key names another functional. The film is modelled by 6 periodic cells, with no surface, which were chosen from 8 for a low energy and a wide gap. First the learned potential PET-MAD-S 1.6 quenched them from the melt at about 60 K/ps, with springs to keep hot anions from pairing. r²SCAN then aged each by keeping whichever of over 100 local disturbances lowered it, and r²SCAN+rVV10 relaxed it to zero stress. Plain r²SCAN then relaxed its atoms once more. Each site is a random In atom of a cell. The film only relaxes about the defect, and isn't melted or annealed with it, so an impurity that was there during growth may be bonded otherwise. Our plane-wave PAW DFT code relaxed each charge at fixed volume and spin, first in r²SCAN (500 eV) from distorted starts and from the neighbouring charges' structures, and then in HSE06 (450 eV) from the best of those, at the k-point (¼, ¼, ¼), with Γ too for the band edges. Spin–orbit coupling and zero-point motion are left out. Charged cells have Kumagai and Oba's correction, and vertical levels that of Gake et al., both in our own code, with the film's dielectric constants from perturbation theory in r²SCAN, at Γ in one to three of its cells.", "known_error": "In our tests, mostly on vacancies, H and main-group guests in oxides and nitrides, a site's thermodynamic level in HSE06 moved by 0.05 eV in VASP at the same structures (root mean square), by 0.2 in a cell four times as large, and by 0.2 with 60% more starts, which moved a mean of six sites by 0.1. Most hardly moved, and a few by 1 eV or more. Those starts moved HSE06's vertical levels by 0.4 eV, and formation energies in both HSE06 and r²SCAN by 0.2, apart from two sites in Si₃N₄. Where we compared them, HSE06's gaps of such cells lay from about 1.5 eV under measured ones (SiO₂ and AlN) to about 1 over (Nb₂O₅), so whether a level near an edge is in a real film's gap isn't settled.", "check_against_measurements": "In HSE06, eleven vertical levels in amorphous oxides were 0.9 eV from measured absorption, photoemission and detrapping energies (root mean square), which misses our bar of 0.6, though an absorption also has the attraction that these leave out. The error in a change was 1.2 eV, against 2.1 for predicting none. HSE06's thermodynamic levels in two silicate glasses failed against redox potentials in melts: under 80% of pairs were in order, and changes were worse than predicting none. A melt compensates each charge and these cells don't, and the errors follow the defect's charge, by about 1 eV for each unit.", "definitions": "A level is the Fermi level at which two relaxed charges are equal in energy, whatever barrier lies between them. A vertical level keeps the atoms of its first charge, and has no attraction between electron and hole. Each method's edges are its own highest filled and lowest empty levels of the same cell with nothing added. They can be tail states, and they and the film's own traps can lie on the miscoordinated atoms that a fast quench leaves. U is the level at which a charge gains an electron less that at which it loses one. It is given only at sites where every carrier is on or beside the defect, and the spin on the W changes in both steps with no bond between anions made or broken, so its mean needn't be the difference of the mean levels. A carrier counts as spread if under about half of it lies in a sphere of 15 atoms' volume. So small a cell can't hold a shallow, hydrogen-like state. A state with no unpaired electron is spin-restricted. Each method has its own state of each charge, which is the lowest that it found, except that one with a spread carrier has to be 0.7 eV lower to count, and one with a carrier trapped elsewhere 0.5 eV. Charges that weren't tried can be lower, as the film itself can trap further carriers. A bond is any contact within 0.45 Å of the covalent radii's sum that no third atom bridges at over 80°. Formation energies have the Fermi level at the method's own valence edge, and exchange atoms with bcc W and tetragonal In. They leave out what the glass itself gained, where undoing the defect shows a gain. If the W held all the change, its formal valence would be the charge plus 3. An atom's spin or share is that in its Voronoi cell.", "charges_tried": ["+3", "+2", "+1", "0", "−1"], "site": "6 of 6", "place_angstrom": [3.83, 9.48, 6.91], "bonds_of_the_In_that_was_there_in_r2scan": "O at 2.02, O at 2.02, O at 2.07, O at 2.28, O at 2.42 Å", "the_host_cells_atoms_by_number_of_bonds_in_r2scan": {"Ga": {"4": 10, "5": 4, "6": 1}, "In": {"5": 8, "6": 7}, "O": {"3": 29, "4": 31}, "Zn": {"3": 1, "4": 10, "5": 4}}, "structure_before_relaxing_made_from_the_r2scan_host": {"lattice_angstrom": [[10.852, 0.009, 0.116], [0.005, 11.096, 0.023], [0.115, 0.02, 10.898]], "positions_angstrom": {"Ga1": [1.98, 8.16, 0.97], "Ga2": [5.51, 4.21, 3.62], "Ga3": [10.78, 1.68, 2.45], "Ga4": [3.16, 4.22, 8.77], "Ga5": [2.85, 0.72, 4.8], "Ga6": [7.01, 8.14, 6.9], "Ga7": [9.15, 3.21, 10.74], "Ga8": [-0.01, 5.17, 2.72], "Ga9": [3.76, 7.09, 9.47], "Ga10": [5.55, 5.18, 7.57], "Ga11": [4.86, 7.73, 2.02], "Ga12": [4.9, 6.99, 5.09], "Ga13": [1.64, 10.48, 9.37], "Ga14": [3.97, 1.52, 7.95], "Ga15": [0.06, 2.41, 5.04], "In16": [0.74, 5.44, 10.12], "In17": [9.33, 0.13, 10.84], "In18": [6.89, 8.58, 10.39], "In19": [1.81, 6.89, 6.87], "In20": [9.7, 8.4, 8.48], "In21": [9.42, 7.43, 0.89], "In22": [0.25, 2.29, 8.01], "In23": [10.63, 9.72, 3.07], "In24": [7.03, 9.74, 2.78], "In25": [8.84, 0.07, 5.67], "In26": [7.78, 1.88, 2.81], "In27": [2.65, 11.22, 1.82], "In28": [6.36, 1.34, 10.68], "In29": [6.59, 5.05, 0.94], "O30": [7.24, 0.03, 4.24], "O31": [2.4, 2.44, 8.46], "O32": [6.36, 2.83, 1.26], "O33": [9.89, 6.07, 4.13], "O34": [5.69, 9.21, 1.35], "O35": [6.45, 10.56, 9.72], "O36": [4.61, 5.48, 9.2], "O37": [4.25, 0.77, 0.54], "O38": [7.52, 0.29, 1.38], "O39": [4.84, 8.38, 10.06], "O40": [3.23, 7.75, 5.34], "O41": [2.32, 6.85, 10.66], "O42": [8.4, 1.73, 9.76], "O43": [2.53, 4.11, 10.57], "O44": [-0.14, 0.96, 6.41], "O45": [4.26, 1.05, 6.19], "O46": [8.71, 8.5, 2.8], "O47": [10.74, 3.49, 9.83], "O48": [7.59, 7.55, 8.59], "O49": [2.96, 8.03, 8.11], "O50": [9.97, 6.67, 9.68], "O51": [7.92, 4.44, 10.33], "O52": [2.38, 10.36, 5.8], "O53": [7.41, 1.24, 6.77], "O54": [4.79, 6.08, 1.21], "O55": [9.07, 9.21, 10.45], "O56": [1.63, 5.49, 5.31], "O57": [1.62, 2.02, 1.53], "O58": [10.26, 9.62, 5.09], "O59": [10.41, 0.04, 1.59], "O60": [4.02, 0.57, 3.37], "O61": [1.85, 5.41, 2.53], "O62": [0.33, 8.14, 1.71], "O63": [2.05, 2.44, 4.96], "O64": [2.31, 9.88, 11.06], "O65": [9.35, 2.55, 1.52], "O66": [4.03, 3.65, 2.54], "O67": [5.84, 9.59, 6.77], "O68": [3.09, 8.12, 2.42], "O69": [3.36, 10.88, 8.65], "O70": [6.24, 2.58, 4.07], "O71": [5.53, 6.85, 6.8], "O72": [7.85, 7.39, 5.49], "O73": [10.42, 3.55, 6.54], "O74": [10.58, 7.14, 6.85], "O75": [5.79, 7.75, 3.66], "O76": [4.19, 3.95, 7.16], "O77": [1.3, 11.23, 3.43], "O78": [8.48, 9.68, 7.24], "O79": [10.24, 5.44, 1.14], "O80": [9.61, 1.44, 4.08], "O81": [7.25, 4.56, 7.67], "O82": [7.41, 6.98, 0.69], "O83": [0.5, 0.83, 9.68], "O84": [4.46, 5.23, 4.71], "O85": [0.61, 9.52, 8.22], "O86": [7.01, 5.08, 3.0], "O87": [1.76, 5.32, 8.25], "O88": [5.48, 2.07, 8.86], "O89": [0.21, 3.41, 3.37], "Zn90": [6.93, 10.81, 7.91], "Zn91": [4.45, 10.25, 10.31], "Zn92": [3.23, 5.01, 1.14], "Zn93": [7.74, 6.73, 3.68], "Zn94": [10.51, 5.32, 5.87], "Zn95": [1.59, 2.38, 10.54], "Zn96": [7.19, 2.69, 8.01], "Zn97": [9.67, 7.8, 5.23], "Zn98": [2.2, 3.36, 3.05], "Zn99": [2.99, 4.13, 5.66], "Zn100": [5.96, 1.13, 5.34], "Zn101": [0.63, 10.22, 6.4], "Zn102": [4.82, 1.91, 2.2], "Zn103": [8.26, 5.74, 8.96], "Zn104": [2.43, 6.71, 3.83], "W105": [3.83, 9.48, 6.91]}}, "gap_in_hse06_ev": 2.77, "gap_in_r2scan_ev": 1.54, "levels": [{"charges": "+3/+2", "above_valence_edge_in_hse06_ev": 3.28, "below_conduction_edge_in_hse06_ev": -0.51, "above_valence_edge_in_r2scan_ev": 2.41, "notes_on_hse06": ["Here it lies above the conduction edge, so charge +2 is at best metastable."]}, {"charges": "+2/+1", "above_valence_edge_in_hse06_ev": 2.39, "below_conduction_edge_in_hse06_ev": 0.38, "above_valence_edge_in_r2scan_ev": 1.26, "notes_on_hse06": ["Here neither charge is the lowest anywhere in the gap.", "Here a carrier lies mainly on the film's atoms beyond the defect's first neighbours at charge +1, in a trap that the film has anyway or that the defect made."]}, {"charges": "+1/0", "above_valence_edge_in_hse06_ev": null, "below_conduction_edge_in_hse06_ev": null, "notes_on_hse06": ["Here there is no value, as a carrier is spread over the cell at charge 0."]}, {"charges": "0/−1", "above_valence_edge_in_hse06_ev": null, "below_conduction_edge_in_hse06_ev": null, "notes_on_hse06": ["Here there is no value, as a carrier is spread over the cell at charge 0 and −1."]}, {"charges": "+3/+1", "above_valence_edge_in_hse06_ev": 2.83, "below_conduction_edge_in_hse06_ev": -0.06, "above_valence_edge_in_r2scan_ev": 1.84, "notes_on_hse06": ["Here it lies above the conduction edge, so charge +1 is at best metastable.", "Here a carrier lies mainly on the film's atoms beyond the defect's first neighbours at charge +1, in a trap that the film has anyway or that the defect made."]}], "vertical_levels": [{"from_charge": "+2", "to_charge": "+3", "above_valence_edge_in_hse06_ev": 1.03, "below_conduction_edge_in_hse06_ev": 1.74}], "gained_by_the_glass_itself_in_hse06_ev": 0.15, "gained_by_the_glass_itself_in_r2scan_ev": 0.13, "states_in_hse06": [{"charge": "+3", "unpaired_electrons": 0, "lowest_of_the_charges_tried_at_fermi_levels": "throughout the gap", "formation_energy_in_r2scan_ev": -5.46, "correction_included_in_hse06_ev": 1.12, "bonds_of_the_added_W": "O at 1.77, O at 1.78, O at 1.84, O at 1.91, O at 2.13, O at 2.27 Å", "unpaired_electrons_tried_in_either_method": [0], "starts": {"HSE06": 1, "r²SCAN": 8}, "largest_force_ev_per_angstrom": 0.015, "relaxed_positions_of_atoms_that_moved_over_0.15_angstrom": {"Ga3": [10.64, 1.84, 2.42], "Ga5": [2.64, 0.45, 4.55], "Ga6": [6.98, 8.18, 7.12], "Ga9": [4.14, 6.73, 10.13], "Ga12": [5.56, 7.21, 5.03], "In17": [9.26, 0.12, 10.98], "In19": [1.45, 7.19, 7.39], "O34": [5.55, 9.26, 1.23], "O36": [4.74, 5.25, 9.27], "O39": [4.91, 8.28, 9.82], "O40": [4.32, 8.72, 5.21], "O44": [-0.27, 0.93, 6.51], "O45": [4.34, 0.58, 6.32], "O49": [3.18, 8.31, 7.62], "O52": [2.34, 10.32, 5.96], "O54": [4.72, 6.1, 0.97], "O56": [1.81, 6.24, 5.5], "O61": [1.83, 5.32, 2.68], "O63": [1.85, 2.08, 4.84], "O65": [9.21, 2.63, 1.54], "O66": [3.99, 3.69, 2.72], "O67": [5.71, 9.61, 7.26], "O72": [7.49, 7.6, 5.42], "O73": [10.67, 3.61, 6.54], "O74": [10.3, 7.1, 6.92], "O75": [6.05, 7.79, 3.34], "O76": [4.26, 4.09, 7.06], "O77": [1.57, 10.57, 3.34], "O83": [0.64, 0.77, 9.63], "O84": [4.55, 5.7, 4.52], "O85": [0.71, 9.25, 8.2], "Zn90": [7.02, 10.96, 8.06], "Zn92": [3.17, 4.84, 1.31], "Zn93": [7.89, 6.76, 3.39], "Zn96": [7.15, 2.74, 7.85], "Zn97": [9.43, 7.82, 5.29], "Zn98": [2.15, 3.27, 3.28], "Zn99": [3.22, 5.06, 5.89], "Zn103": [8.42, 5.68, 8.93], "W105": [3.95, 9.61, 6.7]}}, {"charge": "+2", "unpaired_electrons": 1, "carriers": "on or beside the defect", "formation_energy_in_r2scan_ev": -3.05, "correction_included_in_hse06_ev": 0.6, "bonds_of_the_added_W": "O at 1.81, O at 1.90, O at 1.93, O at 2.02, O at 2.07, O at 2.38 Å", "atoms_with_most_spin": [{"atom": "W105", "spin": 0.74}], "other_minima": [{"uncorrected_energy_over_this_in_hse06_ev": -0.38, "unpaired_electrons": 1, "carriers": "some spread over the cell"}], "unpaired_electrons_tried_in_either_method": [1], "starts": {"HSE06": 2, "r²SCAN": 9}, "largest_force_ev_per_angstrom": 0.034, "relaxed_positions_of_atoms_that_moved_over_0.15_angstrom": {"Ga3": [10.65, 1.8, 2.43], "Ga12": [4.95, 7.18, 5.07], "O31": [2.45, 2.46, 8.3], "O40": [3.46, 8.17, 5.57], "O45": [4.29, 0.71, 6.25], "O49": [3.05, 8.16, 8.03], "O52": [2.33, 10.42, 6.1], "O56": [1.73, 5.62, 5.27], "O61": [1.8, 5.26, 2.41], "O67": [5.6, 9.51, 6.99], "O68": [3.11, 7.91, 2.45], "O72": [7.83, 7.56, 5.42], "O73": [10.57, 3.6, 6.56], "O77": [1.49, 10.91, 3.51], "O84": [4.34, 5.5, 4.53], "Zn91": [4.53, 10.17, 10.51], "Zn96": [7.1, 2.72, 7.87], "Zn101": [0.49, 10.23, 6.51], "Zn104": [2.6, 6.44, 3.69]}}, {"charge": "+1", "unpaired_electrons": 0, "carriers": "some trapped elsewhere in the film", "formation_energy_in_r2scan_ev": -1.78, "correction_included_in_hse06_ev": 0.35, "bonds_of_the_added_W": "O at 1.78, O at 1.80, O at 1.83, O at 1.93, O at 2.10, O at 2.27 Å", "shortest_new_or_shortened_unbridged_contacts_between_the_films_cations": ["In19–Zn104 at 2.60 Å"], "trapped_pairs": [{"what": "a pair of electrons", "mainly_on": [{"atom": "In19", "share": 0.29, "from_the_added_atom_angstrom": 3.7, "bonds": "O at 2.18, O at 2.20, O at 2.28, Zn at 2.60 Å"}, {"atom": "Zn104", "share": 0.19, "from_the_added_atom_angstrom": 4.3, "bonds": "O at 2.00, O at 2.00, O at 2.19, In at 2.60 Å"}, {"atom": "O56", "share": 0.13, "from_the_added_atom_angstrom": 5.7, "bonds": "Zn at 1.91, Zn at 2.05, Zn at 2.07, In at 2.18 Å"}]}], "other_minima": [{"uncorrected_energy_over_this_in_hse06_ev": 0.69, "unpaired_electrons": 0}, {"uncorrected_energy_over_this_in_hse06_ev": 0.8, "unpaired_electrons": 2, "carriers": "some away from the defect"}, {"uncorrected_energy_over_this_in_hse06_ev": 0.98, "unpaired_electrons": 2, "carriers": "on or beside the defect"}], "unpaired_electrons_tried_in_either_method": [0, 2], "starts": {"HSE06": 4, "r²SCAN": 17}, "largest_force_ev_per_angstrom": 0.037, "relaxed_positions_of_atoms_that_moved_over_0.15_angstrom": {"Ga2": [5.44, 4.4, 3.72], "Ga4": [3.53, 4.25, 8.83], "Ga5": [2.62, 0.47, 4.6], "Ga6": [7.09, 8.23, 7.07], "Ga7": [9.54, 3.92, 11.23], "Ga8": [-0.03, 5.17, 2.88], "Ga9": [3.72, 7.08, 9.21], "Ga10": [5.66, 5.28, 7.45], "Ga11": [4.93, 7.68, 1.8], "Ga12": [5.55, 7.32, 4.97], "Ga14": [4.12, 1.41, 8.14], "Ga15": [-0.07, 2.27, 5.19], "In16": [0.98, 5.52, 9.78], "In19": [1.89, 6.76, 6.3], "In22": [-0.57, 2.02, 8.24], "In25": [8.77, -0.04, 5.59], "O31": [2.68, 2.58, 8.37], "O32": [6.22, 2.83, 1.34], "O33": [9.77, 6.0, 4.26], "O34": [5.67, 9.26, 1.19], "O36": [4.86, 5.54, 9.17], "O40": [4.45, 8.9, 5.26], "O41": [2.29, 7.03, 10.46], "O42": [8.59, 1.31, 9.38], "O44": [-0.33, 0.78, 6.49], "O45": [4.45, 0.64, 6.46], "O48": [7.73, 7.48, 8.63], "O49": [3.31, 8.33, 7.7], "O50": [10.06, 6.57, 9.75], "O51": [7.98, 4.3, 10.41], "O52": [2.43, 10.36, 6.02], "O56": [1.53, 4.73, 5.59], "O61": [1.78, 5.54, 2.7], "O63": [1.87, 2.08, 5.15], "O66": [3.87, 3.73, 2.88], "O67": [5.8, 9.64, 7.37], "O70": [6.17, 2.7, 4.15], "O72": [7.58, 7.68, 5.36], "O73": [10.13, 3.34, 6.7], "O74": [10.53, 6.94, 6.92], "O75": [6.07, 7.84, 3.28], "O76": [4.42, 3.95, 7.06], "O77": [1.45, 10.81, 3.38], "O79": [10.13, 5.34, 1.29], "O84": [4.56, 5.84, 4.49], "O87": [2.37, 5.74, 8.19], "O88": [5.59, 2.14, 8.97], "Zn90": [7.39, 11.03, 8.22], "Zn91": [4.52, 10.15, 10.44], "Zn92": [3.12, 4.89, 1.35], "Zn93": [7.88, 6.74, 3.45], "Zn94": [10.38, 5.11, 6.06], "Zn96": [7.09, 2.76, 7.81], "Zn97": [9.57, 7.69, 5.36], "Zn98": [2.17, 3.83, 3.87], "Zn99": [2.59, 3.41, 6.49], "Zn102": [4.67, 2.05, 2.32], "Zn104": [2.74, 6.87, 3.84], "W105": [4.06, 9.7, 6.81]}}, {"charge": "0", "unpaired_electrons": 1, "carriers": "some spread over the cell", "bonds_of_the_added_W": "O at 1.78, O at 1.80, O at 1.83, O at 1.93, O at 2.09, O at 2.26 Å", "shortest_new_or_shortened_unbridged_contacts_between_the_films_cations": ["In19–Zn104 at 2.59 Å"], "atoms_with_most_spin": [{"atom": "In22", "spin": 0.04, "from_the_added_atom_angstrom": 5.9, "bonds": "O at 2.12, O at 2.13, O at 2.16, O at 2.17, O at 2.25 Å"}], "unpaired_electrons_tried_in_either_method": [1, 3], "starts": {"HSE06": 2, "r²SCAN": 16}, "largest_force_ev_per_angstrom": 0.008, "relaxed_positions_of_atoms_that_moved_over_0.15_angstrom": {"Ga2": [5.43, 4.41, 3.73], "Ga4": [3.55, 4.23, 8.84], "Ga5": [2.62, 0.47, 4.6], "Ga6": [7.09, 8.22, 7.08], "Ga7": [9.55, 3.92, 11.23], "Ga8": [-0.03, 5.17, 2.88], "Ga9": [3.72, 7.06, 9.21], "Ga10": [5.67, 5.26, 7.46], "Ga11": [4.93, 7.68, 1.81], "Ga12": [5.55, 7.32, 4.98], "Ga14": [4.12, 1.41, 8.15], "Ga15": [-0.07, 2.26, 5.19], "In16": [0.99, 5.52, 9.78], "In19": [1.9, 6.76, 6.3], "In20": [9.8, 8.31, 8.54], "In22": [-0.57, 2.02, 8.23], "In25": [8.77, -0.05, 5.59], "In27": [2.6, 11.31, 1.71], "O31": [2.67, 2.57, 8.37], "O32": [6.21, 2.84, 1.34], "O33": [9.77, 6.0, 4.26], "O34": [5.65, 9.26, 1.18], "O36": [4.88, 5.53, 9.17], "O40": [4.45, 8.89, 5.27], "O41": [2.3, 7.02, 10.47], "O42": [8.56, 1.34, 9.37], "O44": [-0.33, 0.77, 6.49], "O45": [4.45, 0.63, 6.46], "O48": [7.73, 7.47, 8.64], "O49": [3.31, 8.33, 7.7], "O50": [10.07, 6.57, 9.75], "O51": [7.98, 4.31, 10.4], "O52": [2.43, 10.35, 6.02], "O56": [1.53, 4.73, 5.6], "O61": [1.78, 5.55, 2.7], "O63": [1.88, 2.08, 5.15], "O66": [3.86, 3.73, 2.88], "O67": [5.8, 9.63, 7.36], "O70": [6.16, 2.71, 4.17], "O72": [7.58, 7.67, 5.37], "O73": [10.12, 3.34, 6.68], "O74": [10.53, 6.93, 6.91], "O75": [6.07, 7.84, 3.28], "O76": [4.42, 3.96, 7.06], "O77": [1.45, 10.81, 3.38], "O79": [10.13, 5.35, 1.29], "O84": [4.55, 5.85, 4.48], "O87": [2.4, 5.75, 8.2], "O88": [5.58, 2.16, 8.97], "Zn90": [7.39, 11.02, 8.22], "Zn91": [4.51, 10.14, 10.44], "Zn92": [3.12, 4.89, 1.35], "Zn93": [7.88, 6.74, 3.44], "Zn94": [10.37, 5.11, 6.05], "Zn97": [9.57, 7.69, 5.36], "Zn98": [2.17, 3.83, 3.87], "Zn99": [2.59, 3.41, 6.5], "Zn102": [4.67, 2.05, 2.32], "Zn104": [2.73, 6.88, 3.85], "W105": [4.06, 9.7, 6.81]}}, {"charge": "−1", "unpaired_electrons": 0, "carriers": "some spread over the cell", "bonds_of_the_added_W": "O at 1.78, O at 1.80, O at 1.83, O at 1.93, O at 2.09, O at 2.25 Å", "shortest_new_or_shortened_unbridged_contacts_between_the_films_cations": ["In19–Zn104 at 2.58 Å"], "unpaired_electrons_tried_in_either_method": [0, 2, 4], "starts": {"HSE06": 2, "r²SCAN": 15}, "largest_force_ev_per_angstrom": 0.025, "relaxed_positions_of_atoms_that_moved_over_0.15_angstrom": {"Ga2": [5.43, 4.41, 3.72], "Ga4": [3.57, 4.22, 8.84], "Ga5": [2.62, 0.46, 4.59], "Ga6": [7.09, 8.21, 7.07], "Ga7": [9.55, 3.92, 11.22], "Ga8": [-0.03, 5.18, 2.87], "Ga9": [3.73, 7.05, 9.2], "Ga10": [5.68, 5.24, 7.45], "Ga11": [4.93, 7.68, 1.81], "Ga12": [5.55, 7.32, 4.97], "Ga14": [4.12, 1.41, 8.14], "Ga15": [-0.07, 2.26, 5.17], "In16": [1.0, 5.52, 9.77], "In19": [1.9, 6.76, 6.29], "In22": [-0.57, 2.03, 8.22], "In25": [8.76, -0.05, 5.58], "In27": [2.59, 11.31, 1.7], "O31": [2.67, 2.57, 8.36], "O32": [6.2, 2.85, 1.34], "O33": [9.77, 6.01, 4.26], "O34": [5.64, 9.26, 1.18], "O36": [4.89, 5.52, 9.17], "O39": [4.82, 8.25, 9.98], "O40": [4.45, 8.89, 5.26], "O41": [2.31, 7.01, 10.47], "O42": [8.53, 1.38, 9.35], "O44": [-0.33, 0.77, 6.47], "O45": [4.45, 0.63, 6.46], "O47": [10.82, 3.62, 9.86], "O48": [7.72, 7.46, 8.63], "O49": [3.31, 8.33, 7.7], "O50": [10.07, 6.57, 9.74], "O51": [7.98, 4.31, 10.39], "O52": [2.43, 10.35, 6.01], "O56": [1.53, 4.72, 5.6], "O61": [1.78, 5.55, 2.7], "O63": [1.88, 2.08, 5.13], "O66": [3.85, 3.73, 2.87], "O67": [5.8, 9.62, 7.35], "O70": [6.15, 2.73, 4.17], "O72": [7.57, 7.66, 5.36], "O73": [10.11, 3.34, 6.65], "O74": [10.53, 6.93, 6.91], "O75": [6.07, 7.85, 3.28], "O76": [4.41, 3.96, 7.05], "O77": [1.46, 10.79, 3.37], "O79": [10.12, 5.36, 1.29], "O84": [4.55, 5.86, 4.46], "O87": [2.41, 5.75, 8.2], "O88": [5.56, 2.19, 8.98], "Zn90": [7.39, 11.01, 8.21], "Zn91": [4.51, 10.14, 10.43], "Zn92": [3.11, 4.89, 1.35], "Zn93": [7.88, 6.75, 3.42], "Zn94": [10.36, 5.11, 6.04], "Zn97": [9.56, 7.69, 5.35], "Zn98": [2.17, 3.83, 3.87], "Zn99": [2.58, 3.4, 6.5], "Zn102": [4.66, 2.05, 2.32], "Zn104": [2.73, 6.89, 3.85], "W105": [4.06, 9.7, 6.81]}}]}